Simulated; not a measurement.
{"formula": "CeRhSi", "space_group": "Pnma", "property": "orbital make-up of the electronic states", "method": {"name": "r²SCAN, with Löwdin's projections of the states", "program": "our DFT code", "known_error": "In our tests on 61 crystals, our DFT code and VASP agreed within 0.05 eV on a centre and 1 point on a share nine times in ten, but another choice of orbitals often changes a share by 10 to 60% of itself, and typically moves a centre by 0.1 eV, or by 0.3 for an early metal's d and 0.7 for a metal's p."}, "notes": ["Our DFT code projects the states on free atoms' orbitals, made orthogonal by Löwdin's method, and our own script averages over energy, so counts and shares are approximate.", "A shell's centre is the mean energy of the middle 80% of its filled states, over all its element's atoms, and its marks are the means around their 10% and 90% points. Its count includes its share of the bonds, so a formally empty shell has one too.", "Energies are from the valence-band top, and states are counted down to −12 eV, or −17 for Ce 5d and Si 3p. A shell may have gaps between its marks, so its centre is a mean and needn't be a level. Weight in a distant band can pull a mark far out, and the centre too.", "The shares of the highest filled and the lowest empty state are means over any states that are degenerate with them. Those within 0.3 eV can differ, since a flatter band nearby can outweigh that state.", "The rest of the states lies in shells that aren't named, such as most elements' outer s, or in no orbital, as between the atoms. Most metals' empty p shells aren't projected on, so their neighbours' counts and shares take in part of that weight.", "The d shell of Ce is wide enough to take in part of the neighbours' states, so its weight in the filled states can be too high.", "These states are calculated without spin–orbit coupling, which would split Ce 4f.", "The remaining notes are on the crystal's structure and ground state.", "r²SCAN leaves the 4f electron of trivalent Ce at the Fermi level, which can make an insulator a metal. A partly filled 4f shell has several states in r²SCAN, and a calculation can end in one that is up to 0.1 eV per atom above the lowest.", "In our tests on intermetallic compounds and pnictides of trivalent Ce, HSE06 closed so narrow a gap in about half, and widened it in most others. So the gap in r²SCAN can be too wide as well as too narrow, and the crystal may be a metal.", "r²SCAN can choose the wrong magnetic order, or give one to a crystal that really has none."], "caution": "The crystal's structure or ground state is in some doubt; see the notes after the results.", "structure": {"cell": {"a": 7.407, "b": 4.365, "c": 6.85}, "sites": [["Ce", "4c", 0.0118, 0.25, 0.1612], ["Rh", "4c", 0.367, 0.25, 0.9284], ["Si", "4c", 0.1922, 0.25, 0.6129]], "relaxed_in": "r²SCAN", "starting_structure": "a calculated one from the Alexandria database"}, "values": {"filled_shells": {"Ce 5d": {"electrons_per_atom": 2.4, "centre_eV": -2.68, "lower_mark_eV": -6.9, "upper_mark_eV": -0.6}, "Ce 4f": {"electrons_per_atom": 1.1, "centre_eV": -0.52, "lower_mark_eV": -2.6, "upper_mark_eV": -0.1}, "Rh 4d": {"electrons_per_atom": 8.3, "centre_eV": -3.11, "lower_mark_eV": -4.8, "upper_mark_eV": -1.5}, "Si 3p": {"electrons_per_atom": 2.6, "centre_eV": -3.22, "lower_mark_eV": -4.9, "upper_mark_eV": -0.8}}, "shares_within_0.3_eV_of_the_valence_band_top_percent": {"Ce 4f": 67, "Ce 5d": 11, "Rh 4d": 11, "Si 3p": 8, "the rest": 3}, "shares_within_0.3_eV_of_the_conduction_band_bottom_percent": {"Ce 4f": 45, "Rh 4d": 20, "Ce 5d": 18, "Si 3p": 13, "the rest": 5}, "shares_of_the_highest_filled_state_percent": {"Ce 4f": 81, "Si 3p": 8, "Ce 5d": 4, "Rh 4d": 4, "the rest": 3}, "shares_of_the_lowest_empty_state_percent": {"Ce 4f": 59, "Rh 4d": 16, "Si 3p": 11, "Ce 5d": 11, "the rest": 3}}, "ground_state": {"method": "r²SCAN", "program": "our DFT code", "energy_above_hull_meV_per_atom": 2, "magnetic_order": "antiferromagnetic", "kind_of_order_is_decided_in_this_method": false}, "notes_on_the_results": {"notes": ["The remaining notes are on the crystal's structure and ground state.", "The magnetic order is undecided, since the states that were compared may fill their orbitals differently."]}, "run_times": {"this_property": ["Our DFT code, r²SCAN single point with density of states (12 atoms, 140 k-points, 832-point k-mesh for the density of states, spin-polarised): 2.0 min on 16 vCPUs (AMD EPYC)."]}}